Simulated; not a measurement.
{"formula": "GeI2", "space_group": "P-3m1", "property": "dielectric response", "method": {"name": "r²SCAN perturbation theory for the field, and r²SCAN+rVV10 finite displacements for the vibrations, at 0 K", "program": "dft", "known_error": "In our tests against measurements, in r²SCAN, electronic permittivities of main-group and closed-shell compounds were typically 4% too high (65 crystals), and static ones over 40 were from 6 to 130% too high, the largest worst (8, mostly measured at room temperature)."}, "notes": ["The indices and the reflectance, at normal incidence, hold well below the gap and above the vibrations, and the polarisability is by Clausius and Mossotti's relation. A single permittivity is a mean over directions, and the single index and the reflectance follow from the mean electronic permittivity. The principal indices are listed lowest first, and the birefringence is their spread.", "Tensors have x along a and y in the plane of a and b, and a Born tensor is that of the atom at its site's listed position, with a row for each direction of the field.", "The listed frequencies are harmonic, at Γ and transverse, with each degenerate set given once. Stability away from Γ wasn't calculated.", "The values leave out spin–orbit coupling.", "The remaining notes are on the crystal's structure and ground state.", "The gap of a halide in r²SCAN+rVV10 is typically 25 to 35% too narrow, by our tests.", "With spin–orbit coupling a gap in r²SCAN+rVV10 is usually too narrow, so it needn't be nearer the real one than the gap without."], "values": {"static_permittivity": 42.5, "electronic_permittivity": 7.36, "ionic_permittivity": 35.1, "refractive_index": 2.71, "principal_refractive_indices": [2.305, 2.895, 2.895], "birefringence": 0.589, "reflectance_below_the_gap": 0.213, "electronic_polarisability_Å3_per_formula_unit": 17.3, "static_permittivity_tensor": [[60.7, 0, 0], [0, 60.7, 0], [0, 0, 6.09]], "electronic_permittivity_tensor": [[8.38, 0, 0], [0, 8.38, 0], [0, 0, 5.31]], "born_charges_e": [{"site": "Ge", "mean": 3.77, "tensor": [[4.8, 0, 0], [0, 4.8, 0], [0, 0, 1.71]]}, {"site": "I", "mean": -1.88, "tensor": [[-2.4, 0, 0], [0, -2.4, 0], [0, 0, -0.85]]}], "infrared_active_frequencies_cm-1": [60, 175], "permittivity_that_each_adds": [34.9, 0.26], "other_optical_frequencies_cm-1": [86, 105], "highest_polar_longitudinal_frequency_cm-1": 188}, "structure": {"cell": {"a": 4.223, "c": 6.895}, "sites": [["Ge", "1a", 0, 0, 0], ["I", "2d", "1/3", "2/3", 0.2534]], "relaxed_in": "r²SCAN+rVV10", "starting_structure": "a calculated one from the Materials Cloud three-dimensional crystals database, as copied in the data set Massive Atomic Diversity"}, "ground_state": {"method": "r²SCAN+rVV10", "program": "dft", "energy_above_hull_meV_per_atom": 0, "magnetic_order": "none"}, "notes_on_the_results": {"notes": ["Of the 35.1 that the ions add to the mean permittivity, 34.9 comes from the vibration at 60 cm⁻¹ (kinetic energy 78% Ge and 22% I). The polar vibrations' mean frequency, weighted by what each adds and taken over inverse squares, is 60 cm⁻¹.", "The lowest optical vibration's kinetic energy is 78% Ge and 22% I, and the highest one's 78% Ge and 22% I.", "The structure's symmetry forbids piezoelectricity."]}, "run_times": {"this_property": ["r²SCAN+rVV10 finite-difference Γ-point phonons with their ground state (3 atoms, 196 k-points): 16 s on 16 vCPUs (Intel Xeon).", "r²SCAN DFPT permittivity and Born charges with their ground state (3 atoms, 196 k-points, further k-points of its own for the field's response): 13 s on 4 vCPUs (AMD EPYC).", "Together these used 5.1 vCPU-minutes."]}}